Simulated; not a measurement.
{"formula": "Mg8NiAu2", "space_group": "C2/m", "property": "relaxed structure and formation energy", "method": {"name": "r²SCAN", "program": "our DFT code", "known_error": "On alloys and other crystals with few anions or none in our tests, it missed measured formation enthalpies by 0.05 eV per atom and volumes by 1.5% on average. Its competing phases and elements may have used any of our builds. Put on one zero, their energies agreed within 0.13 meV per atom in nine of ten, but about one magnetic run in fifty ended in another state."}, "notes": ["A learned potential took the relaxation's first steps, and DFT finished it. No distortion of lower symmetry was looked for, except any that an order of spins or orbitals brings, so the crystal may be unstable against one.", "The values with spin–orbit coupling rest on a further run, with no atom moved. All the others leave it out. In our tests on six compounds, our DFT code and VASP differed by 0.01 eV per atom on average in the coupling's effect on the formation energy.", "The hull is built from a list of measured and predicted phases of these elements, in the same method. Most of those were relaxed by a learned potential and then loosely by DFT, which in a few left the potential's cell as it was.", "In our tests the cohesive energies of 22 transition metals missed by 0.4 eV per atom on average, and a compound carries its elements' errors in proportion.", "The states at the Fermi level are averaged over about 0.1 eV.", "A label such as Mg1 counts that element's sites, in the structure's order.", "The formation energy is relative to hcp Mg, ferromagnetic fcc Ni and fcc Au.", "Our list of phases has no other structure of this formula, so none was compared."], "values": {"formation_energy_eV_per_atom": -0.295, "energy_above_hull_meV_per_atom": 54, "cohesive_energy_eV_per_atom": 2.58, "band_gap_eV": 0.0, "states_at_fermi_level_per_eV_per_atom": 0.35, "unenhanced_sommerfeld_coefficient_mJ_per_K2_per_mol_of_atoms": 0.83, "density_g_per_cm3": 5.18, "volume_Å3_per_atom": 18.87, "magnetic_order": "none", "formation_energy_with_spin_orbit_eV_per_atom": -0.306, "band_gap_with_spin_orbit_eV": 0.0, "states_at_fermi_level_with_spin_orbit_per_eV_per_atom": 0.36, "dimensions_of_bonding": 3, "is_polar": false, "nearest_neighbours_Å": {"Mg–Ni": 2.59, "Mg–Au": 2.74}, "neighbours": {"Mg1": "1 Ni at 2.59 Å, 2 Au at 2.80 Å and 6 Mg at 2.93 to 3.05 Å", "Mg2": "1 Ni at 2.62 Å, 3 Au (1 at 2.75 and 2 at 2.90 Å) and 6 Mg (2 at 3.01, 2 at 3.02 and 2 at 3.04 Å)", "Mg3": "3 Au (1 at 2.74 and 2 at 2.96 Å) and 8 Mg at 3.02 to 3.18 Å", "Mg4": "2 Ni at 2.75 Å, 2 Au at 2.76 and 3.36 Å and 8 Mg at 2.93 to 3.50 Å", "Ni": "8 Mg (2 at 2.59, 2 at 2.62 and 4 at 2.75 Å) [distorted cube]", "Au": "10 Mg (9 at 2.74 to 2.96 and 1 at 3.36 Å)"}, "lowest_mixture_of_other_formulas": [{"formula": "Mg3Au", "space_group": "P6_3cm", "share_of_atoms": 0.727, "formation_energy_eV_per_atom": -0.434, "structure_is_from": "the Materials Project"}, {"formula": "Mg2Ni", "space_group": "P6_222", "share_of_atoms": 0.273, "formation_energy_eV_per_atom": -0.123, "structure_is_from": "the Materials Project"}], "energy_above_that_mixture_meV_per_atom": 54}, "structure": {"cell": {"a": 15.228, "b": 4.582, "c": 6.438, "beta": 112.48}, "sites": [["Mg", "4i", 0.1008, 0, 0.4288], ["Mg", "4i", 0.1591, 0, 0.9337], ["Mg", "4i", 0.3096, 0, 0.7342], ["Mg", "4i", 0.4797, 0, 0.2137], ["Ni", "2a", 0, 0, 0], ["Au", "4i", 0.3205, 0, 0.3192]], "relaxed_in": "r²SCAN", "before_relaxation": {"source": "a calculated one from the Alexandria database", "space_group": "C2/m", "cell": {"a": 15.273, "b": 4.595, "c": 6.577, "beta": 112.57}, "sites": [["Mg", "4i", 0.0996, 0, 0.4279], ["Mg", "4i", 0.16, 0, 0.9326], ["Mg", "4i", 0.3106, 0, 0.7344], ["Mg", "4i", 0.4789, 0, 0.2109], ["Ni", "2a", 0, 0, 0], ["Au", "4i", 0.3195, 0, 0.321]]}}, "notes_on_the_results": {"notes": ["No lower state came from starting with parallel or opposed spins."]}, "run_times": {"relaxation_and_ground_state": ["The learned potential PET-OMat, first guess at the structure, which DFT may not use (11 atoms): 10 s on 4 vCPUs (AMD EPYC).", "Our DFT code, r²SCAN single point, 5 runs (11 atoms): from 18 s (160 k-points, light settings) to 26 s (192 k-points, light settings) on 4 vCPUs (Intel Xeon), summing to 1.8 min.", "Our DFT code, r²SCAN single point, 7 runs: from 6 s (11 atoms, 160 k-points, spin-polarised, light settings) to 39 s (22 atoms, 80 k-points, spin-polarised, light settings) on 16 vCPUs, summing to 2.5 min.", "Our DFT code, r²SCAN relaxation, 2 runs (11 atoms): 8 s (200 k-points, 5 steps) and 12 s (480 k-points, 4 steps) on 16 vCPUs (AMD EPYC).", "Our DFT code, r²SCAN single point with band energies (11 atoms, 243 k-points, bands at 296 k-points): 20 s on 16 vCPUs (Intel Xeon).", "Our DFT code, r²SCAN single point with density of states (11 atoms, 135 k-points, 1,080-point k-mesh for the density of states): 5 s on 16 vCPUs (AMD EPYC).", "Our DFT code, r²SCAN+SOC single point with density of states (11 atoms, 135 k-points, 1,080-point k-mesh for the density of states): 29 s on 16 vCPUs (AMD EPYC).", "Together these used 67 vCPU-minutes."]}}